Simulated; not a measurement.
{"formula": "K2Zr(IO3)6", "space_group": "R-3", "property": "orbital make-up of the electronic states", "method": {"name": "r²SCAN, with Löwdin's projections of the states", "program": "our DFT code", "known_error": "In our tests on 61 crystals, our DFT code and VASP agreed within 0.05 eV on a centre and 1 point on a share nine times in ten, but another choice of orbitals often changes a share by 10 to 60% of itself, and typically moves a centre by 0.1 eV, or by 0.3 for an early metal's d and 0.7 for a metal's p."}, "notes": ["Our DFT code projects the states on free atoms' orbitals, made orthogonal by Löwdin's method, and our own script averages over energy, so counts and shares are approximate.", "A shell's centre is the mean energy of the middle 80% of its filled states, over all its element's atoms, and its marks are the means around their 10% and 90% points. Its count includes its share of the bonds, so a formally empty shell has one too.", "What a shell has below the lowest energy that is counted, as in the 2s bands of N, O and F, is left out, so its count can be short.", "Energies are from the valence-band top, and states are counted down to −12 eV, or −17 for K 3p. A shell may have gaps between its marks, so its centre is a mean and needn't be a level. Weight in a distant band can pull a mark far out, and the centre too.", "The shares of the highest filled and the lowest empty state are means over any states that are degenerate with them. Those within 0.3 eV can differ, since a flatter band nearby can outweigh that state.", "The rest of the states lies in shells that aren't named, such as most elements' outer s, or in no orbital, as between the atoms. Most metals' empty p shells aren't projected on, so their neighbours' counts and shares take in part of that weight.", "These states are calculated without spin–orbit coupling, which would split I 5p.", "The remaining notes are on the crystal's structure and ground state.", "The gap in r²SCAN is typically 20 to 30% too narrow, by our tests."], "values": {"filled_shells": {"K 3p": {"electrons_per_atom": 6.0, "centre_eV": -10.94, "lower_mark_eV": -11.1, "upper_mark_eV": -10.7}, "Zr 4d": {"electrons_per_atom": 1.8, "centre_eV": -3.62, "lower_mark_eV": -7.1, "upper_mark_eV": -1.4}, "I 5p": {"electrons_per_atom": 2.2, "centre_eV": -4.98, "lower_mark_eV": -7.3, "upper_mark_eV": -2.2}, "O 2p": {"electrons_per_atom": 4.9, "centre_eV": -2.21, "lower_mark_eV": -5.5, "upper_mark_eV": -0.5}}, "shares_within_0.3_eV_of_the_valence_band_top_percent": {"O 2p": 85, "I 5p": 6, "the rest": 9}, "shares_within_0.3_eV_of_the_conduction_band_bottom_percent": {"I 5p": 50, "O 2p": 24, "Zr 4d": 12, "the rest": 14}, "shares_of_the_highest_filled_state_percent": {"O 2p": 82, "I 5p": 6, "the rest": 12}, "shares_of_the_lowest_empty_state_percent": {"I 5p": 54, "O 2p": 29, "the rest": 17}}, "structure": {"cell": {"a": 11.453, "c": 11.488}, "sites": [["K", "6c", 0, 0, 0.3277], ["Zr", "3a", 0, 0, 0], ["I", "18f", 0.0094, 0.3936, 0.7814], ["O", "18f", 0.0498, 0.5772, 0.3555], ["O", "18f", 0.0538, 0.1625, 0.1115], ["O", "18f", 0.0738, 0.552, 0.1166]], "relaxed_in": "r²SCAN", "starting_structure": "a calculated one from the Materials Cloud three-dimensional crystals database, as copied in the data set Massive Atomic Diversity"}, "ground_state": {"method": "r²SCAN", "program": "our DFT code", "energy_above_hull_meV_per_atom": 0, "magnetic_order": "none"}, "notes_on_the_results": {"notes": ["The highest energy at which K 3p holds most of the states is −10.84 eV, and the next band begins 0.10 eV above that."]}, "run_times": {"this_property": ["Our DFT code, r²SCAN single point with density of states (27 atoms, 4×4×4 k-mesh, 8×8×8 k-mesh for the density of states): 39 s on 16 vCPUs (AMD EPYC)."]}}